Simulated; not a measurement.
{"formula": "C7H12ClNO3S", "space_group": "P-1", "property": "refractive index and optical absorption", "method": {"name": "r²SCAN+rVV10 by independent particles, moved to HSE06's gap, without excitons, local fields, phonons or spin–orbit coupling", "program": "dft", "known_error": "In our tests on three crystals of molecules or rare-gas atoms the refractive index was 6 to 9% too high, partly because their relaxed cells are denser than the measured ones."}, "notes": ["Local fields, which are strong in a molecule or a molecular ion, would lower the index most along its bonds, and can halve the birefringence, though they hardly changed a carbonate's.", "The onsets rest on HSE06's gap, which is too narrow in such crystals, and leave out excitons, which lower a real edge and so take back much of that error, or reverse it. In our two tests, that gap lay 0.3 and 0.4 eV above the measured edge of absorption.", "Coordinates of k are in the reciprocal axes of the conventional cell.", "The remaining notes are on the crystal's structure and ground state.", "In a crystal of molecules, the gap in r²SCAN+rVV10 was typically 35 to 45% narrower than by G₀W₀ in our tests."], "structure": {"cell": {"a": 6.934, "b": 7.362, "c": 10.868, "alpha": 106.81, "beta": 97.16, "gamma": 109.05}, "sites": [["C", "2i", 0.1794, 0.3658, 0.3821], ["C", "2i", 0.1781, 0.4054, 0.1542], ["C", "2i", 0.2184, 0.3907, 0.6215], ["C", "2i", 0.2229, 0.4874, 0.3016], ["C", "2i", 0.2393, 0.4755, 0.5163], ["C", "2i", 0.2763, 0.4635, 0.8515], ["C", "2i", 0.3138, 0.6921, 0.3794], ["H", "2i", 0.0524, 0.0853, 0.4004], ["H", "2i", 0.0114, 0.3128, 0.1096], ["H", "2i", 0.0671, 0.9057, 0.7443], ["H", "2i", 0.1133, 0.3747, 0.8466], ["H", "2i", 0.1682, 0.0787, 0.2716], ["H", "2i", 0.2222, 0.5317, 0.1169], ["H", "2i", 0.2638, 0.3068, 0.1207], ["H", "2i", 0.2556, 0.9857, 0.9496], ["H", "2i", 0.3413, 0.6024, 0.9389], ["H", "2i", 0.3671, 0.3672, 0.8496], ["H", "2i", 0.3607, 0.8187, 0.3434], ["H", "2i", 0.4053, 1.0185, 0.8564], ["O", "2i", 0.1463, 0.206, 0.6009], ["O", "2i", 0.2655, 1.0133, 0.8674], ["O", "2i", 0.2873, 0.5353, 0.7411], ["N", "2i", 0.0786, 0.1459, 0.3271], ["S", "2i", 0.3477, 0.7347, 0.5449], ["Cl", "2i", 0.2758, 0.9222, 0.1322]], "relaxed_in": "r²SCAN+rVV10", "starting_structure": "a measured one from the Crystallography Open Database"}, "values": {"refractive_index_at_long_wavelengths": 1.73, "electronic_permittivity": 3.01, "refractive_index_at_589_nm": 1.78, "refractive_index_at_589_nm_by_polarisation": {"at 5° from a": 1.57, "at 24° from b": 1.85, "at 12° from c": 1.9}, "birefringence_at_long_wavelengths": 0.284, "birefringence_at_589_nm": 0.328, "abbe_number": 22, "onset_of_direct_absorption_at_1_per_μm_eV": 4.28, "onset_above_band_gap_eV": 0.07, "onset_of_direct_absorption_at_10_per_μm_eV": 4.28, "direct_absorption_at_589_nm_per_μm": 0, "efficiency_of_an_ideal_solar_cell_0.5_μm_thick_by_direct_absorption_percent": 0.0}, "ground_state": {"method": "r²SCAN+rVV10", "program": "dft", "energy_above_hull_meV_per_atom": 161, "magnetic_order": "none"}, "notes_on_the_results": {"notes": ["Every transition is moved up by 0.78 eV, which makes the least direct gap 4.28 eV, as in HSE06. The band gap in HSE06 is 4.21 eV, and without phonons nothing is absorbed between the two.", "The transition across r²SCAN+rVV10's least direct gap, at a point near k = (0.03, 0.44, −0.08), is weak: its Kane energy 2|p|²/m is 0.79 eV, as a mean over polarisations. The first transition at that point whose mean Kane energy is 1 eV or more lies 0.42 eV higher. But absorption is strong just above that gap, so the transition across the least direct gap doesn't describe the edge.", "The polarisations' onsets lie close together: their spread, from where one reaches 1 per μm to where all do, is 0.07 eV.", "Up to 11 eV, the mean ε₂, smoothed by 0.1 eV, has 5 peaks, of which the lowest in energy and the most prominent are 3.5 at 4.7 eV, 1.0 at 6.2 eV, 2.4 at 6.7 eV and 2.7 at 10.3 eV.", "The remaining notes are on the crystal's structure and ground state.", "Its volume ends 7% smaller than in the measured structure from which it began. The calculation leaves out thermal and zero-point expansion."]}, "run_times": {"this_property": ["HSE06 single point with band energies (50 atoms, 18 k-points, bands at 9 k-points): 28 s on 16 vCPUs (AMD EPYC).", "r²SCAN+rVV10 single point with independent-particle optics (50 atoms, 40 k-points, 196 bands, k·p interpolation between the k-points): 40 s on 16 vCPUs (AMD EPYC).", "r²SCAN+rVV10 single point with independent-particle optics (50 atoms, 40 k-points, 1 k-point for the optics, 70 empty bands): 28 s on 16 vCPUs (AMD EPYC).", "Together these used 26 vCPU-minutes."]}}